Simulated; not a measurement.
{"formula": "NaGdTiO4", "space_group": "Pbcm", "property": "effective masses", "method": {"name": "r²SCAN without spin–orbit coupling or phonons, as the bare bands' conductivity masses, averaged over each edge's carriers at 300 K", "program": "The DFT code and BoltzTraP2 26.3.1", "known_error": "We have no test on magnets or on bands as narrow as its holes', whose masses depend strongly on the functional, and whose real carriers often hop as small polarons."}, "notes": ["A carrier's mass is the harmonic mean over directions.", "The distance to the next band is the least at one k-point, among the states within 0.1 eV of the edge.", "Spin–orbit coupling on its heavy atoms can change the masses markedly.", "The moments are held in their order, which a real crystal may have lost at 300 K. Another order, even of nearly the same energy, can halve or double a heavy mass.", "Values are capped at 50 mₑ. A heavier mass is only rough, and the interpolation's noise can make it far too light.", "The remaining notes are on the crystal's structure and ground state.", "In a wide-gap oxide of Ti, V, Nb, Ta, Mo or W, the gap in r²SCAN is typically 0 to 15% below the measured edge of absorption, by our tests.", "r²SCAN can choose the wrong magnetic order, or give one to a crystal that really has none."], "caution": "Some of these results are doubtful; see the notes after them.", "values": {"electron_mass_mₑ": 0.94, "electron_masses_by_direction_mₑ": {"along c": 0.61, "along b": 0.64, "along a": "over 50"}, "electron_density_of_states_mass_mₑ": 2.2, "effective_density_of_conduction_states_at_300_K_per_cm3": 8.3e+19, "conduction_bottom_at": "Γ", "distance_to_the_next_conduction_band_of_its_spin_eV": 0.01, "hole_mass_mₑ": 6.0, "hole_masses_by_direction_mₑ": {"along c": 3.8, "along b": 4.3, "along a": "over 50"}, "hole_density_of_states_mass_mₑ": 8.5, "effective_density_of_valence_states_at_300_K_per_cm3": 6.2e+20, "valence_top_at": "Γ", "distance_to_the_next_valence_band_of_its_spin_eV": 0.0}, "structure": {"cell": {"a": 12.571, "b": 5.353, "c": 5.252}, "sites": [["Na", "4d", 0.0854, 0.0016, 0.25], ["Gd", "4d", 0.3929, 0.0203, 0.25], ["Ti", "4d", 0.2329, 0.5073, 0.25], ["O", "4c", 0.2564, 0.25, 0], ["O", "4c", 0.7181, 0.25, 0], ["O", "4d", 0.0951, 0.5399, 0.25], ["O", "4d", 0.4334, 0.4417, 0.25]], "relaxed_in": "r²SCAN", "starting_structure": "a calculated one from the Materials Project"}, "ground_state": {"method": "r²SCAN", "program": "dft", "energy_above_hull_meV_per_atom": 13, "magnetic_order": "antiferromagnetic"}, "notes_on_the_results": {"notes": ["Electrons, whose edge lies at Γ: 0.61 mₑ along c, 0.64 along b and 5400 along a, with a harmonic mean of 0.94. Their density-of-states mass, with all bands and valleys, is 2.22 mₑ. At the edge's own wavevector, the next band of its spin lies 0.01 eV higher. Among the states within 0.1 eV of the edge, that vertical distance is no smaller.", "Holes, whose edge lies at Γ: 3.84 mₑ along c, 4.28 along b and 410 along a, with a harmonic mean of 6.04. Their density-of-states mass, with all bands and valleys, is 8.46 mₑ. At the edge's own wavevector, the next band of its spin lies 0.03 eV lower. Among the states within 0.1 eV of the edge, that vertical distance falls to zero.", "A check of the slopes at some points suggests that the interpolation makes the holes about 8% too heavy."]}, "run_times": {"this_property": ["r²SCAN single point with band energies, 6 runs (28 atoms, 100 k-points, spin-polarised): from 33 s (bands at 1 k-point) to 4.3 min (bands at 320 k-points) on 16 vCPUs (AMD EPYC), summing to 14 min.", "BoltzTraP2, band interpolation and Boltzmann transport (28 atoms, 22 bands, 412 irreducible k-points): 9 s on 4 vCPUs (AMD EPYC).", "Together these used 3.7 vCPU-hours."]}}